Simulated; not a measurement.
{"formula": "Sr8ZnAl2", "space_group": "C2/m", "property": "electric field gradients and quadrupole couplings", "method": {"name": "r²SCAN", "program": "dft", "known_error": "These runs use the DFT code's usual PAW data, as the ground state did."}, "notes": ["The gradients are for atoms at rest. Vzz is the tensor's principal value of largest size. A coupling is the size of eQVzz/h, for the isotope's tabulated quadrupole moment Q (Stone, IAEA, INDC(NDS)-0833, 2021). A site's number counts its element's sites in the structure's order.", "The gradients are those of the magnetic state, whose order, uneven filling of the orbitals or slight distortion can give a site a gradient or an asymmetry that the structure's symmetry forbids. Where it makes a site's atoms differ, the largest is given. An NQR line leaves out the hyperfine field of that order, which would split it.", "The remaining notes are on the crystal's structure and ground state.", "r²SCAN can give a metal moments that are too large, or that the real one lacks, and can choose the wrong order."], "caution": "Some of these results are doubtful; see the notes after them.", "values": {"sites": {"Sr1": {"Vzz_1e21_V_per_m2": 3.91, "asymmetry": 0.49, "isotope": "87Sr", "quadrupole_coupling_size_MHz": 28.8, "highest_NQR_line_MHz": 4.71}, "Sr2": {"Vzz_1e21_V_per_m2": -1.24, "asymmetry": 0.34, "isotope": "87Sr", "quadrupole_coupling_size_MHz": 9.17, "highest_NQR_line_MHz": 1.51}, "Sr3": {"Vzz_1e21_V_per_m2": 1.7, "asymmetry": 0.71, "isotope": "87Sr", "quadrupole_coupling_size_MHz": 12.5, "highest_NQR_line_MHz": 2.0}, "Sr4": {"Vzz_1e21_V_per_m2": -3.54, "asymmetry": 0.92, "isotope": "87Sr", "quadrupole_coupling_size_MHz": 26.1, "highest_NQR_line_MHz": 4.04}, "Zn": {"Vzz_1e21_V_per_m2": -1.22, "asymmetry": 0.32, "isotope": "67Zn", "quadrupole_coupling_size_MHz": 3.58, "highest_NQR_line_MHz": 1.05}, "Al": {"Vzz_1e21_V_per_m2": -1.52, "asymmetry": 0.73, "Vzz_axis": "along b", "isotope": "27Al", "quadrupole_coupling_size_MHz": 5.38, "highest_NQR_line_MHz": 1.49}}}, "structure": {"cell": {"a": 20.416, "b": 5.697, "c": 7.969, "beta": 108.66}, "sites": [["Sr", "4i", 0.0974, 0, 0.4419], ["Sr", "4i", 0.1654, 0, 0.9587], ["Sr", "4i", 0.2939, 0, 0.6915], ["Sr", "4i", 0.4698, 0, 0.2088], ["Zn", "2a", 0, 0, 0], ["Al", "4i", 0.3176, 0, 0.2969]], "relaxed_in": "r²SCAN", "starting_structure": "a calculated one from the Alexandria database"}, "ground_state": {"method": "r²SCAN", "program": "dft", "energy_above_hull_meV_per_atom": null, "magnetic_order": "antiferromagnetic", "kind_of_order_is_decided_in_this_method": false}, "notes_on_the_results": {"notes": ["At Sr1, Sr2, Sr3, Sr4 and Zn, a coarser mesh of k-points may change the gradient by up to a quarter, or by 0.04 × 10²¹ V/m² where it is small.", "Where the asymmetry is near 1, Vzz's sign and axis say little.", "The remaining notes are on the crystal's structure and ground state.", "The magnetic order is undecided, since the lowest states are too close to rank with confidence.", "We don't give the energy above the hull, which is in doubt."]}, "run_times": {"this_property": ["r²SCAN single point with electric field gradients (22 atoms, 224 k-points, spin-polarised): 5.2 min on 16 vCPUs (Intel Xeon).", "r²SCAN single point with electric field gradients on a coarser k-mesh as a check (22 atoms, 100 k-points, spin-polarised): 2.7 min on 16 vCPUs (Intel Xeon).", "Together these used 2.1 vCPU-hours."]}}